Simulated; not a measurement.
{"formula": "EuPaP2", "space_group": "R-3m", "property": "plasma frequency and Fermi velocity", "method": {"name": "r²SCAN", "program": "The DFT code and BoltzTraP2 26.3.1", "known_error": "In our tests on 28 metals, its plasma frequencies missed the measured ones by 13% in the median and were mostly too high, most of all in the magnets Fe and FeSn, at 1.7 and 2.6 times the measured."}, "notes": ["BoltzTraP2 interpolated the bands from 338 irreducible k-points. The sums over the Fermi surface are at 300 K, without spin–orbit coupling. The plasma frequency is Drude's, unscreened. All electrons are taken to have one mean free path λ, which isn't calculated. Correlations that make electrons heavier are left out.", "In reality an actinide's 5f bands are much changed by spin–orbit coupling and by correlation, which are left out, so these figures are only a rough guide wherever those bands reach the Fermi level.", "r²SCAN puts europium's filled 4f states too high, so the real crystal may be a semiconductor, with no Fermi surface.", "These are the figures of the magnetic order that is given, and can change much with that order.", "The remaining notes are on the crystal's structure and ground state.", "Few compounds of Pa have been made, so a missing competing phase is likelier than usual.", "r²SCAN can make the volume of a compound of divalent Eu 5% too small.", "r²SCAN can choose the wrong magnetic order in a metal."], "caution": "The crystal's structure or ground state is in some doubt; see the notes after the results.", "values": {"plasma_frequency_eV": 1.82, "rms_fermi_velocity_1e5_m_per_s": 1.99, "resistivity_times_mean_free_path_1e-16_ohm_m2": 32.0, "lowest_plasma_frequency_eV": 1.72, "highest_plasma_frequency_eV": 2.01, "resistivity_times_mean_free_path_along_best_axis_1e-16_ohm_m2": 27.1, "resistivity_times_mean_free_path_along_worst_axis_1e-16_ohm_m2": 35.3}, "structure": {"cell": {"a": 4.072, "c": 20.129}, "sites": [["Eu", "3a", 0, 0, 0], ["Pa", "3b", 0, 0, 0.5], ["P", "6c", 0, 0, 0.2428]], "relaxed_in": "r²SCAN", "starting_structure": "a calculated one from the Alexandria database"}, "ground_state": {"method": "r²SCAN", "program": "dft", "energy_above_hull_meV_per_atom": 6, "magnetic_order": "antiferromagnetic"}, "notes_on_the_results": {"notes": ["The plasma frequency is 1.72 eV in the ab plane and 2.01 along c, with a root mean square of 1.82. On their own k-mesh, these sums have 0.77 states per eV and atom at the Fermi level.", "The resistivity times λ is 35.3 × 10⁻¹⁶ Ω m² in the ab plane and 27.1 along c, with a harmonic mean of 32.0.", "The remaining notes are on the crystal's structure and ground state.", "r²SCAN puts europium's filled 4f states too high, which often closes a gap. In that functional the crystal's electrons nearly fill whole bands, so the real one may well be a semiconductor. DFT can miss strong correlation in the 5f bands of protactinium, so the real states at the Fermi level may be quite different.", "Spin–orbit coupling takes the ground state's density of states at the Fermi level from 0.87 to 1.14 per eV per atom. So large a change may come from a sharp peak, and is then unreliable."]}, "run_times": {"this_property": ["r²SCAN single point with band energies, 5 runs (8 atoms, 1,024 k-points, spin-polarised): from 20 s (bands at 338 k-points) to 45 s (bands at 320 k-points) on 16 vCPUs, summing to 2.6 min.", "BoltzTraP2, band interpolation and Boltzmann transport, 3 runs (8 atoms, 28 bands): from 9 s (49 irreducible k-points) to 10 s (338 irreducible k-points) on 4 vCPUs (AMD EPYC), summing to 29 s.", "Together these used 44 vCPU-minutes."]}}